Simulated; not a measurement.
{"formula": "Ac3FeO6", "space_group": "Cmc2_1", "property": "effective masses", "method": {"name": "r²SCAN+U without spin–orbit coupling or phonons, as the bare bands' conductivity masses, averaged over each edge's carriers at 300 K", "program": "The DFT code and BoltzTraP2 26.3.1"}, "notes": ["A carrier's mass is the harmonic mean over directions.", "The distance to the next band is the least at one k-point, among the states within 0.1 eV of the edge.", "A density-of-states mass is that of one band with both spins which would hold as many carriers.", "The moments are held in their order, which a real crystal may have lost at 300 K. Another order, even of nearly the same energy, can halve or double a heavy mass.", "These masses can depend strongly on the U, and with the same U two codes differed by a quarter in one of our tests. Real carriers in such a crystal may hop as small polarons, which are left out.", "Coordinates of k are in the reciprocal axes of the conventional cell.", "The remaining notes are on the crystal's structure and ground state.", "In our tests on oxides, the gap in r²SCAN with a U missed measured ones by 0.5 eV on average, and was about as often too wide as too narrow.", "r²SCAN+U can choose the wrong magnetic order, or give one to a crystal that really has none."], "caution": "Some of these results are doubtful; see the notes after them.", "values": {"electron_mass_mₑ": 2.8, "electron_masses_by_direction_mₑ": {"along a": 2.1, "along b": 2.9, "along c": 4.0}, "electron_density_of_states_mass_mₑ": 1.4, "effective_density_of_conduction_states_at_300_K_per_cm3": 4.1e+19, "conduction_bottom_at": "Γ", "distance_to_the_next_conduction_band_of_its_spin_eV": 0.1, "distance_to_the_conduction_bottom_of_the_other_spin_eV": 0.5, "hole_mass_mₑ": 6.8, "hole_masses_by_direction_mₑ": {"along b": 4.9, "along c": 5.6, "along a": 17}, "hole_density_of_states_mass_mₑ": 5.2, "effective_density_of_valence_states_at_300_K_per_cm3": 2.9e+20, "valence_top_at": "zone-boundary point k = (0.5, 0.5, 0)", "distance_to_the_next_valence_band_of_its_spin_eV": 0.0, "distance_to_the_valence_top_of_the_other_spin_eV": 0.37}, "structure": {"cell": {"a": 9.727, "b": 12.24, "c": 5.876}, "sites": [["Fe", "4a", 0, 0.1917, 0], ["Ac", "4a", 0, 0.3936, 0.4288], ["Ac", "8b", 0.1935, 0.108, 0.4624], ["O", "4a", 0, 0.0483, 0.1236], ["O", "4a", 0, 0.2135, 0.6802], ["O", "8b", 0.1489, 0.2585, 0.1594], ["O", "8b", 0.1588, 0.4898, 0.6984]], "relaxed_in": "r²SCAN+U (U = 2.5 eV on Fe)", "starting_structure": "a calculated one from the Alexandria database"}, "ground_state": {"method": "r²SCAN+U", "program": "dft", "energy_above_hull_meV_per_atom": 21, "magnetic_order": "ferromagnetic"}, "notes_on_the_results": {"on_the_method": {"known_error": "We have no test on magnets or on bands as narrow as its holes', whose masses depend strongly on the functional and the U, and whose real carriers often hop as small polarons."}}, "run_times": {"this_property": ["r²SCAN+U single point with band energies, 5 runs (20 atoms, 128 k-points, spin-polarised): from 2.1 min (bands at 63 k-points) to 9.3 min (bands at 320 k-points) on 16 vCPUs (Intel Xeon), summing to 29 min.", "BoltzTraP2, band interpolation and Boltzmann transport (20 atoms, 20 bands, 258 irreducible k-points): 8 s on 4 vCPUs (AMD EPYC).", "Together these used 7.8 vCPU-hours."]}}